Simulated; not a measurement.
{"formula": "Sc5Zn24", "space_group": "I-43m", "property": "orbital make-up of the electronic states", "method": {"name": "r²SCAN, with Löwdin's projections of the states", "program": "our DFT code", "known_error": "In our tests on 61 crystals, our DFT code and VASP agreed within 0.05 eV on a centre and 1 point on a share nine times in ten, but another choice of orbitals often changes a share by 10 to 60% of itself, and typically moves a centre by 0.1 eV, or by 0.3 for an early metal's d and 0.7 for a metal's p."}, "notes": ["Our DFT code projects the states on free atoms' orbitals, made orthogonal by Löwdin's method, and our own script averages over energy, so counts and shares are approximate.", "A shell's centre is the mean energy of the middle 80% of its filled states, over all its element's atoms, and its marks are the means around their 10% and 90% points. Its count includes its share of the bonds, so a formally empty shell has one too.", "In our tests against measurement (in arXiv:1505.05245 and arXiv:2007.11150), r²SCAN put the d states of Zn and Cd 1.6 to 3.2 eV too high.", "Energies are from the Fermi level, and states are counted down to −17 eV. A shell may have gaps between its marks, so its centre is a mean and needn't be a level. Weight in a distant band can pull a mark far out, and the centre too.", "Densities of states are of both spins, and are converged to about 5%, except beside narrow peaks and in dips. Those at the Fermi level are averaged over about 0.1 eV, so beside a steep edge they take in its tail.", "The d shell of Sc is wide enough to take in part of the neighbours' states, so its weight in the filled states and at the Fermi level can be too high."], "caution": "Some of these results are doubtful; see the notes after them.", "values": {"filled_shells": {"Sc 3d": {"electrons_per_atom": 2.4, "centre_eV": -1.83, "lower_mark_eV": -6.0, "upper_mark_eV": -0.3}, "Zn 3d": {"electrons_per_atom": 10.0, "centre_eV": -7.59, "lower_mark_eV": -8.2, "upper_mark_eV": -7.1}}, "states_at_the_fermi_level_per_eV_per_atom": 0.3, "mean_states_per_eV_per_atom_in_ranges_from_the_fermi_level": {"−1.5 to 0 eV": 0.41, "−0.3 to 0 eV": 0.29, "0 to 0.3 eV": 0.4, "0 to 1.5 eV": 0.39}, "shares_at_the_fermi_level_percent": {"Sc 3d": 49, "Zn 3d": 2, "the rest": 49}, "states_at_the_fermi_level_per_eV_per_atom_of_its_element": {"Sc 3d": 0.86, "Zn 3d": 0.007}}, "structure": {"cell": {"a": 9.645}, "sites": [["Sc", "2a", 0, 0, 0], ["Sc", "8c", 0.1917, 0.1917, 0.1917], ["Zn", "24g", 0.0891, 0.0891, 0.7179], ["Zn", "24g", 0.1473, 0.1473, 0.4728]], "relaxed_in": "r²SCAN", "starting_structure": "a calculated one from the Alexandria database"}, "ground_state": {"method": "r²SCAN", "program": "our DFT code", "energy_above_hull_meV_per_atom": 34, "magnetic_order": "none"}, "notes_on_the_results": {"notes": ["Within 1.5 eV of the Fermi level the density of states, per eV and atom and averaged over about 0.1 eV, is highest (0.57) at +1.40 eV. Within 1.5 eV of the Fermi level it is lowest (0.16) at +0.85 eV.", "The rest of the states lies in shells that aren't named, such as most elements' outer s, or in no orbital, as between the atoms. At the Fermi level it is so large that the named shells are a poor description. Most metals' empty p shells aren't projected on, so their neighbours' counts and shares take in part of that weight."]}, "run_times": {"this_property": ["Our DFT code, r²SCAN single point with density of states (29 atoms, 5×5×5 k-mesh, 10×10×10 k-mesh for the density of states): 2.2 min on 16 vCPUs (Intel Xeon)."]}}